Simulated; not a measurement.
{"molecule": "InMe(OH2)", "what": "The cross section and rate for the ionisation of aqua(methyl)indium by electrons, with its polarisability, in the gas", "formula": "CH5InO", "ligands": {"Me": "methyl", "OH2": "aqua"}, "about": "Each species is calculated as one molecule in vacuum, in its lowest form found. Molecules are chosen to fill series, and some have never been made.", "series": ["The ions of MMe(OH2), in the gas", "The ions of In(OH2)X, in the gas", "The ions of InMeL (L neutral), in the gas", "The ions of InMeₙ(OH2), in the gas"], "method": {"structure": "The lowest form found of the neutral, a singlet, from starts that the learned potential OrbMol-v2 proposed. It was relaxed in ωB97X-D3(BJ), in PySCF.", "cross_section": "The binary-encounter-Bethe (BEB) model of Kim and Rudd (Phys. Rev. A 50, 3954), a formula with no fitted constant, on the binding and kinetic energies of Hartree–Fock orbitals from PySCF 2.15.1. Those are in def2-TZVP. The level with the largest share (98%) of the orbital that ωB97X-D3(BJ)'s ion lacks is moved to ωB97M-V's vertical ionisation energy, as is any that lies above that, and the others keep Hartree–Fock's energies, which are often too deep. The rates depend strongly on those levels, so they're rougher than the peak. It's the total over all the ions that a collision gives, but leaves out excitation followed by autoionisation. Orbitals of like energies are listed together. Atoms beyond Ne have that basis uncontracted, and SBKJC core potentials, after Huo and Kim (Chem. Phys. Lett. 319, 576). Ionisation from those cores is left out.", "on_G₀W₀'s_levels": "The same sum, on ωB97X-D3(BJ)'s orbitals in that basis, with their binding energies from PySCF's G₀W₀ (density-fitted, by analytic continuation), and with no level moved. Each estimates a band of the photoelectron spectrum, without spin–orbit coupling, though beyond about 20 eV a real band often breaks up into satellites. Levels that DFT puts deeper than 40 eV only keep DFT's energies, and are marked so. A level's make-up is Löwdin's, in the free atoms' orbitals.", "dipole_and_polarisability": "ωB97M-V without its VV10 term, in PySCF, with all electrons in x2c-TZVPPall and diffuse functions. The polarisability is the electronic part alone, from the dipole in small static fields."}, "checks_against_measurements": ["On 13 measured peak cross sections of main-group molecules (etchants, CO2 and halides of Si, Ga, Ge and Sn), BEB on Hartree–Fock's levels is off by a mean of 1.54 Å² (20.6%), and it misses the limits that were set beforehand (20% in values, 50% in their differences, and 85% of those with the right sign). Its mean signed error is -9.8%, and its largest is 3.71 Å². Its differences between related molecules are 38% off, and 10 of the 11 that are clearly not zero have the right sign. On those 13, BEB on G₀W₀'s levels is off by 22.7%, and misses the limits too. On 7 more (alcohols, oxides of nitrogen and C2H2), which are too few to judge, the two are off by 12.5% and 20.6%, or 16.1% and 19.5% with a rough value for SiMe4.", "The rates, and the cross sections away from the peak, aren't checked.", "On 240 measured photoelectron bands up to 20 eV, of 50 small closed-shell molecules with no metal (matched in order), G₀W₀ is off by a mean of 0.24 eV (1.6%) and at most 1.0 eV, which passes the limit of 3% that was set beforehand. On 58 measured first bands of closed shells, many with heavy atoms, G₀W₀ is off by a mean of 0.15 eV (1.3%) and at most 0.5 eV, which passes the limit of 3% that was set beforehand. Radicals' aren't checked.", "On 16 measured polarisabilities (of hydrides, halides, three metallocenes and OsO4), ωB97M-V is off by a mean of 0.31 Å³ (3.6%), which passes the limit of 6% that was set beforehand, as do its trends. It had no case like this one, so this counts as unchecked."], "vertical_ionisation_energy_eV": {"ωB97M-V": 7.12, "PBE0-D3(BJ)": 7.0, "r²SCAN-D4": 6.97, "B2GP-PLYP-D3(BJ)": 7.07, "CCSD(T)": 7.16}, "Hartree–Fock_orbitals_[binding_eV,kinetic_eV,electrons]": [[6.9, 21.1, 2, "moved to the ionisation energy"], [11.5, 25.6, 2], [13.9, 25.9, 4], [15.1, 58.5, 2], [17.1, 56.5, 2], [20.6, 48.9, 2], [24.0, 39.3, 2], [26.7, 121.1, 10], [37.8, 71.4, 2], [96.2, 89.6, 6], [143.5, 59.8, 2], [304.0, 436.0, 2], [560.6, 794.4, 2]], "BEB_cross_section_Å²": {"8 eV": 0.342, "10 eV": 1.11, "12 eV": 1.8, "15 eV": 2.96, "20 eV": 4.97, "30 eV": 7.62, "50 eV": 9.84, "70 eV": 10.3, "100 eV": 9.93, "200 eV": 8.0, "500 eV": 4.85, "1000 eV": 3.0}, "its_peak": {"eV": 71, "Å²": 10.3}, "BEB_rate_coefficient_for_Maxwellian_electrons_m³_per_s": {"kT = 2 eV": {"value": 1.1e-15, "with_the_methods'_highest_and_lowest_ionisation_energies": [1.1e-15, 1.3e-15]}, "kT = 3 eV": {"value": 5.3e-15, "with_the_methods'_highest_and_lowest_ionisation_energies": [5.2e-15, 5.7e-15]}, "kT = 5 eV": {"value": 2.3e-14, "with_the_methods'_highest_and_lowest_ionisation_energies": [2.2e-14, 2.4e-14]}, "kT = 10 eV": {"value": 8.7e-14, "with_the_methods'_highest_and_lowest_ionisation_energies": [8.6e-14, 8.9e-14]}}, "on_G₀W₀'s_levels": {"G₀W₀_levels_[binding_eV,kinetic_eV,electrons,make-up]": [[7.1, 24.3, 2, "33% In 5s, 33% C 2p"], [11.1, 30.2, 2, "44% In 5s, 36% C 2p"], [13.0, 36.7, 2, "39% C 2p, 30% O 2p"], [13.1, 27.6, 2, "55% C 2p, 37% H 1s"], [13.5, 44.5, 2, "55% O 2p, 24% C 2p"], [15.6, 56.4, 2, "78% O 2p"], [19.6, 50.0, 2, "68% O 2p, 29% H 1s"], [20.9, 44.4, 2, "43% C 2s, 37% H 1s"], [23.3, 108.9, 2, "88% In 4d"], [23.4, 121.2, 8, "100% In 4d"], [33.1, 71.8, 2, "70% O 2s, 25% H 1s"], [83.9, 89.9, 6, "100% In 4p", "DFT's"], [127.0, 60.5, 2, "100% In 4s", "DFT's"], [278.0, 435.5, 2, "99% C 1s", "DFT's"], [523.9, 793.8, 2, "100% O 1s", "DFT's"]], "BEB_cross_section_Å²": {"8 eV": 0.323, "10 eV": 1.03, "12 eV": 1.72, "15 eV": 3.05, "20 eV": 5.21, "30 eV": 8.23, "50 eV": 10.7, "70 eV": 11.2, "100 eV": 10.8, "200 eV": 8.77, "500 eV": 5.32, "1000 eV": 3.28}, "its_peak": {"eV": 72, "Å²": 11.2}, "BEB_rate_coefficient_for_Maxwellian_electrons_m³_per_s": {"kT = 2 eV": 1.1e-15, "kT = 3 eV": 5.3e-15, "kT = 5 eV": 2.3e-14, "kT = 10 eV": 9.2e-14}, "agreement": "Its first level, at 7.10 eV, is within 1% of ωB97M-V's vertical ionisation energy without its spin–orbit shift. Its peak is 9% above that on Hartree–Fock's levels, and its rate at kT = 3 eV is 1% below theirs."}, "in_ωB97M-V": {"dipole_moment_D": 2.71, "mean_polarisability_Å³": 11.6}, "atoms_in_ωB97X-D3(BJ)_Å": "In 0.000 0.000 0.000; C -1.504 -0.101 -1.667; H -2.474 0.316 -1.377; H -1.679 -1.137 -1.985; H -1.161 0.466 -2.543; O 1.282 -1.332 -1.962; H 0.704 -1.185 -2.718; H 2.187 -1.237 -2.273", "run_times": ["ωB97X-D3(BJ) relaxations of a neutral species, with its vibrations, and its single points in four functionals and with spin–orbit coupling, and its ions at that structure, its Hartree–Fock orbitals and its dipole in small fields, in PySCF (8 atoms): 507 s on 4 vCPUs (AMD EPYC).", "ωB97X-D3(BJ) single points of a neutral and its cation, with the neutral's Hartree–Fock orbitals and G0W0 levels, in PySCF (8 atoms): 26 s on 4 vCPUs (Intel Xeon)."]}